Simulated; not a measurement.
{"formula": "FeCuP6", "space_group": "C2/m", "property": "plasma frequency and Fermi velocity", "method": {"name": "r²SCAN", "program": "The DFT code and BoltzTraP2 26.3.1", "known_error": "In our tests on 28 metals, its plasma frequencies missed the measured ones by 13% in the median and were mostly too high, most of all in the magnets Fe and FeSn, at 1.7 and 2.6 times the measured."}, "notes": ["BoltzTraP2 interpolated the bands from 1810 irreducible k-points. The sums over the Fermi surface are at 300 K, without spin–orbit coupling. The plasma frequency is Drude's, unscreened. All electrons are taken to have one mean free path λ, which isn't calculated. Correlations that make electrons heavier are left out.", "The remaining notes are on the crystal's structure and ground state.", "r²SCAN puts the magnetic metals Cr, Fe and Co too low in energy beside many of their compounds, so one that has been made can seem unstable, most of all where that element is among its competing phases."], "values": {"plasma_frequency_eV": 2.13, "rms_fermi_velocity_1e5_m_per_s": 2.87, "resistivity_times_mean_free_path_1e-16_ohm_m2": 33.8, "lowest_plasma_frequency_eV": 1.59, "highest_plasma_frequency_eV": 2.43, "resistivity_times_mean_free_path_along_best_axis_1e-16_ohm_m2": 26.7, "resistivity_times_mean_free_path_along_worst_axis_1e-16_ohm_m2": 55.0}, "structure": {"cell": {"a": 11.059, "b": 7.8, "c": 7.848, "beta": 134.52}, "sites": [["Fe", "4e", 0.25, 0.25, 0], ["Cu", "4f", 0.25, 0.25, 0.5], ["P", "4i", 0.1385, 0, 0.2792], ["P", "4i", 0.154, 0, 0.0095], ["P", "8j", 0.0133, 0.3588, 0.8683], ["P", "8j", 0.1406, 0.1459, 0.6537]], "relaxed_in": "r²SCAN", "starting_structure": "a calculated one from the Alexandria database"}, "ground_state": {"method": "r²SCAN", "program": "dft", "energy_above_hull_meV_per_atom": 103, "magnetic_order": "none"}, "notes_on_the_results": {"notes": ["The plasma frequency is 2.43 eV at 19° from the normal to the ab plane, 2.27 along b and 1.59 at 19° from a, with a root mean square of 2.13. On their own k-mesh, these sums have 0.32 states per eV and atom at the Fermi level.", "The resistivity times λ is 26.7 × 10⁻¹⁶ Ω m² at 20° from the normal to the ab plane, 30.2 along b and 55.0 at 20° from a, with a harmonic mean of 33.8."]}, "run_times": {"this_property": ["r²SCAN single point with band energies, 8 runs (16 atoms, 192 k-points): from 8 s (bands at 86 k-points) to 41 s (bands at 320 k-points) on 16 vCPUs, summing to 3.5 min.", "BoltzTraP2, band interpolation and Boltzmann transport, 4 runs (16 atoms, 4 bands): from 3 s (86 irreducible k-points) to 17 s (1,810 irreducible k-points) on 4 vCPUs (AMD EPYC), summing to 29 s.", "Together these used 58 vCPU-minutes."]}}